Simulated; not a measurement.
{"formula": "LiN3", "space_group": "C2/m", "property": "relaxed structure and ground state", "method": {"name": "r²SCAN+D3", "program": "dft", "in_general": "The crystal is relaxed with density functional theory in a plane-wave PAW code, using r²SCAN+D3, with spin. That is r²SCAN, a meta-GGA functional, with the D3(BJ) correction for dispersion forces. DFT starts from a learned potential's guess (PET-MAD or PET-OMat) where that lies near the starting structure, and from the starting structure too where the guess goes far. A few collinear magnetic orders are tried wherever a moment survives, and the relaxation keeps the starting symmetry unless such an order lowers it. All this is at 0 K, for perfectly ordered crystals, without zero-point energy, spin–orbit coupling or a Hubbard U. D3 adds an attraction between pairs of atoms, whose strength goes by their elements and their numbers of neighbours. It is used with Becke–Johnson damping and without its three-body term. D4 has one, but its pair terms differ too, since they depend on charges and have other fitted numbers. In the binding between layers, chains or molecules, that difference outweighed the triples in about half of 38 crystals that we compared. For some elements the pairs' strength can change abruptly with the number of neighbours, which put steps of up to 75 meV per atom in the energies of their measured crystals as we scaled the cells. Such steps turned up with Cr, Mn, Fe, Co, Ni, Ge, Mo, Tc, Ru, Pd, In, Sn, W, Re, Tl and Pb, though seldom with some of them.", "caveats": ["r²SCAN makes azides too stable beside N₂. In our tests without dispersion, 11 metal azides all came out below their measured formation enthalpies (Gray and Waddington, 1956, Proc. R. Soc. Lond. A 235, 106), by 0.5 to 1.1 eV for each N₃ group. So an azide can seem stable though the real one would release energy by giving off N₂."]}, "notes": ["r²SCAN makes azides too stable beside N₂. In our tests without dispersion, 11 metal azides all came out below their measured formation enthalpies (Gray and Waddington, 1956, Proc. R. Soc. Lond. A 235, 106), by 0.5 to 1.1 eV for each N₃ group. So an azide can seem stable though the real one would release energy by giving off N₂."], "values": {"volume_Å3_per_atom": 10.47, "density_g_per_cm3": 1.94, "formation_energy_eV_per_atom": -0.204, "band_gap_eV": 4.13, "least_direct_gap_eV": 4.6, "magnetic_order": "none"}, "structure": {"cell": {"a": 5.488, "b": 3.268, "c": 4.827, "beta": 104.59}, "sites": [["Li", "2a", 0, 0, 0], ["N", "2d", 0, 0.5, 0.5], ["N", "4i", 0.3836, 0, 0.2607]], "relaxed_in": "r²SCAN+D3", "starting_structure": "a calculated one from the Materials Project", "before_relaxation": {"space_group": "C2/m", "cell": {"a": 5.503, "b": 3.269, "c": 4.84, "beta": 104.78}, "sites": [["Li", "2a", 0, 0, 0], ["N", "2d", 0, 0.5, 0.5], ["N", "4i", 0.3846, 0, 0.2592]]}}, "notes_on_the_results": {"notes": ["Relaxed LiN₃: space group C2/m, 4 atoms in the primitive cell, 10.47 Å³ per atom, 1.94 g/cm³", "Neighbours: Li has 6 N (2 at 2.16 and 4 at 2.25 Å) [LiN₆ octahedron, angles 87 to 93°]. N1 has 2 N at 1.17 Å (180° apart). N2 has 1 N at 1.17 Å and 3 Li (1 at 2.16 and 2 at 2.25 Å). The shortest Li–Li distance is 3.19 Å.", "Formation energy: −0.204 eV per atom, from bcc Li (space group Im-3m) and N₂ molecules.", "Magnetism: no moments survive from a start with parallel spins.", "Band gap (r²SCAN+D3): 4.13 eV, indirect, from the zone-boundary point k = (0, 0, 0.5) to the zone-boundary point k = (1, 0, −0.5). The least direct gap is 4.60 eV, at the zone-boundary point k = (0.5, 0.5, −0.5). Here k is in the reciprocal axes of the conventional cell."]}, "run_times": {"this_calculation": ["r²SCAN+D3 single point, 2 runs (4 atoms): 3 s (196 k-points, spin-polarised) and 8 s (1,008 k-points) on 4 vCPUs (AMD EPYC).", "r²SCAN+D3 relaxation (4 atoms, 196 k-points, 7 steps): 5 s on 4 vCPUs (AMD EPYC).", "r²SCAN+D3 single point with band energies, 4 runs (4 atoms, 196 k-points): from 3 s (bands at 37 k-points) to 5 s (bands at 69 k-points) on 4 vCPUs (AMD EPYC), summing to 16 s.", "s-dftd3, D3 dispersion energies at several volumes (4 atoms): 1 s on 4 vCPUs (AMD EPYC).", "Together these used 2.2 vCPU-minutes."]}}